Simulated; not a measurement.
{"reaction": "GaHMe2 → GaMe2 + H", "what": "Loss of H from hydridodimethylgallium as a radical, in the gas", "ligands": {"Me": "methyl"}, "about": "Each species is calculated as one uncharged molecule in vacuum, in its lowest form found, whatever its form in a real solid, liquid or vapour. Molecules are chosen to fill series, and some have never been made.", "series": ["Loss of H from MHMe2 as a radical, in the gas", "Loss of X from GaMe2X as a radical, in the gas", "Loss of H from GaHZ2 as a radical, in the gas", "Loss of H from GaHₙMe₃₋ₙ as a radical, in the gas"], "method": {"program": "The DFT code, in Gaussian basis sets, with all electrons and scalar relativity (X2C).", "structures": "Shapes, conformers and spins were searched with the learned potential OrbMol-v2. The lowest few of each spin were then relaxed in PBE0-D3(BJ), which also gave the harmonic vibrations. That used x2c-TZVPPall on C and H, and the energies' basis on other atoms.", "energies": "Single points on those structures, each with a search for lower electronic states, in x2c-TZVPPall (quadruple zeta from K on) with added diffuse functions, and with no counterpoise correction. Open shells are unrestricted, and so is a singlet where that lowers it. Each species has the spin that is lowest in ωB97M-V, which is the main method. ωB97M(2) is a double hybrid.", "CCSD(T)": "On restricted Hartree–Fock orbitals, in x2c-TZVPPall, plus MP2's change on going to x2c-QZVPPall with added diffuse functions. Hf to Hg instead have cc-pwCVTZ-PP and cc-pwCVQZ-PP, with core potentials. The valence is correlated, with any shells just under it, and the rest is frozen. It isn't extrapolated to a complete basis.", "thermal_terms": "An ideal gas at 1 bar, of rigid rotors with PBE0-D3(BJ)'s unscaled harmonic vibrations. The entropy of modes under about 100 cm⁻¹ is damped by Grimme's formula. Only one conformer counts, so entropies and free energies of floppy molecules are rough. All the methods share these terms, and the spin–orbit shift.", "charges_and_bond_orders": "Intrinsic charges and spin populations come from the DFT code's own form of intrinsic atomic orbitals, and bond orders are Wiberg–Mayer indices in similar orbitals.", "spin_orbit_coupling": "Only degenerate radicals' first-order lowering is counted, from their PBE0 orbitals, or for a free atom from the DFT code's built-in PBE atom."}, "check_against_measurements": "This reaction counts as unchecked, as the check had too few cases like it. On 36 measured main-group bond enthalpies (nearly all to H, halogens or alkyls, and none of them to Ga or In), ωB97M-V is off by a mean of 10 kJ/mol (3.1%), and passes the marks that were set beforehand.", "check_of_the_search": "Of 139 random reactions that were searched again, with 2.5 times the effort and other random starts, 0 of 263 species and 2 of 32 saddles came out over 4 kJ/mol lower. The largest fall in a barrier was 41 kJ/mol (13%). The reaction enthalpies moved by a mean of 0.1 kJ/mol (0.04%). That leaves out 1 whose repeat hadn't ended.", "products_less_reactants": {"enthalpy_at_298_K_kJ_per_mol": {"ωB97M-V": 337.3, "PBE0-D3(BJ)": 323.8, "r²SCAN-D4": 327.2, "ωB97M(2)": 339.1, "CCSD(T)": 341.4}, "agreement": "The 5 values agree on its sign. They span 18 kJ/mol, or 5% of ωB97M-V's.", "its_parts_kJ_per_mol": {"ωB97M-V electronic energy": 352.3, "spin–orbit shift": 0.0, "PBE0-D3(BJ) zero-point energy": -20.4, "heating to 298 K": 5.4}, "PBE0-D3(BJ)_entropy_at_298_K_J_per_mol_K": 115, "ωB97M-V_Gibbs_energy_at_1_bar_kJ_per_mol": {"298 K": 303, "500 K": 279, "700 K": 254}, "D3(BJ)_dispersion's_part_of_PBE0's_value_kJ_per_mol": 0.5}, "the_broken_bond_in_PBE0-D3(BJ)": {"ligand": "H", "distances_Å": {"Ga–H": 1.565}, "bond_order": 0.92, "relaxed_force_constant_N_per_m": 216, "ligand's_intrinsic_charge_e": -0.18, "ligand's_Bader_charge_e": -0.42, "electronic_energy_to_part_the_unrelaxed_fragments_kJ_per_mol": 340, "their_relaxation_afterwards_kJ_per_mol": {"the rest": -2, "the ligand": 0}}, "ceilings_on_the_rate": {"method": "A rough ceiling, as no path was searched: the equilibrium constant, times the rate at which the two products would rejoin if every collision of hard spheres 5 Å across did so, and at most kT/h. A barrier to rejoining, a change of spin or the need to line up makes the real rate lower, perhaps by powers of ten. It's the forward rate alone, in the high-pressure limit, so a small molecule at a reactor's pressure can be far slower, and a surface far faster. The rates aren't checked against measurements, and an error of 10 kJ/mol changes one 8-fold at 300 °C. The methods share their entropies, whose error can be tenfold too, and isn't in the spread.", "200 °C": {"log10_of_the_rate_per_s": {"ωB97M-V": -20.6, "PBE0-D3(BJ)": -19.1, "r²SCAN-D4": -19.4, "ωB97M(2)": -20.8, "CCSD(T)": -21.0}, "spread_across_methods_in_powers_of_ten": 1.9, "in_ωB97M-V": {"set_by": "the products' parting", "ΔH_kJ_per_mol": 339, "log10_of_the_prefactor_of_exp(−ΔH/RT)_per_s": 16.9}}, "300 °C": {"log10_of_the_rate_per_s": {"ωB97M-V": -14.1, "PBE0-D3(BJ)": -12.8, "r²SCAN-D4": -13.1, "ωB97M(2)": -14.2, "CCSD(T)": -14.4}, "spread_across_methods_in_powers_of_ten": 1.6, "in_ωB97M-V": {"set_by": "the products' parting", "ΔH_kJ_per_mol": 340, "log10_of_the_prefactor_of_exp(−ΔH/RT)_per_s": 16.9}}, "400 °C": {"log10_of_the_rate_per_s": {"ωB97M-V": -9.5, "PBE0-D3(BJ)": -8.4, "r²SCAN-D4": -8.7, "ωB97M(2)": -9.6, "CCSD(T)": -9.8}, "spread_across_methods_in_powers_of_ten": 1.4, "in_ωB97M-V": {"set_by": "the products' parting", "ΔH_kJ_per_mol": 341, "log10_of_the_prefactor_of_exp(−ΔH/RT)_per_s": 16.9}}}, "species": [{"species": "GaHMe2", "name": "hydridodimethylgallium", "formula": "C2H7Ga", "spin": "singlet", "starts_relaxed": {"by the learned potential": 16, "by DFT, until clearly higher": 1}, "in_PBE0-D3(BJ)": {"bonds_to_the_centre": [{"ligand": "H", "count": 1, "distances_Å": {"Ga–H": 1.565}, "bond_order": 0.92, "relaxed_force_constant_N_per_m": 216, "ligand's_intrinsic_charge_e": -0.18}, {"ligand": "Me", "count": 2, "distances_Å": {"Ga–C": 1.959}, "bond_order": 0.9, "relaxed_force_constant_N_per_m": 232, "ligand's_intrinsic_charge_e": -0.31}], "angles_degrees": {"C–Ga–C": [121], "C–Ga–H": [119, 121]}, "centre's_charge_e": {"intrinsic": 0.8, "Bader": 1.27}, "dipole_moment_D": 0.6, "highest_filled_level_eV": -7.66, "orbital_gap_eV": 6.71, "zero_point_energy_kJ_per_mol": 203.4, "entropy_at_298_K_J_per_mol_K": 322, "strongest_harmonic_infrared_bands_[cm⁻¹,km/mol]": [[562, 59], [742, 66], [774, 87], [785, 68], [1936, 252]], "atoms_Å": "Ga 0.000 0.000 0.000; H -0.728 -0.701 -1.194; C -0.980 1.199 1.199; H -0.917 0.829 2.226; H -0.518 2.190 1.194; H -2.031 1.305 0.932; C 1.911 -0.339 0.271; H 2.302 0.150 1.163; H 2.475 0.019 -0.595; H 2.100 -1.412 0.346"}}, {"species": "GaMe2", "name": "dimethylgallium", "formula": "C2H6Ga", "spin": "doublet", "⟨S²⟩_in_ωB97M-V": 0.752, "starts_relaxed": {"by the learned potential": 16, "by DFT, until clearly higher": 1}, "in_PBE0-D3(BJ)": {"bonds_to_the_centre": [{"ligand": "Me", "count": 2, "distances_Å": {"Ga–C": 1.987}, "bond_order": 0.91, "relaxed_force_constant_N_per_m": 194, "ligand's_intrinsic_charge_e": -0.29}], "angles_degrees": {"C–Ga–C": [119]}, "centre's_charge_e": {"intrinsic": 0.59, "Bader": 0.81}, "centre's_intrinsic_spin_population": 0.76, "dipole_moment_D": 0.6, "highest_filled_level_eV": -4.92, "orbital_gap_eV": 3.0, "zero_point_energy_kJ_per_mol": 183.1, "entropy_at_298_K_J_per_mol_K": 323, "strongest_harmonic_infrared_bands_[cm⁻¹,km/mol]": [[501, 15], [542, 47], [774, 46], [3034, 21], [3117, 23]], "atoms_Å": "Ga 0.000 0.000 0.000; C -1.288 1.513 0.033; H -2.284 1.221 0.361; H -0.901 2.288 0.702; H -1.352 1.936 -0.973; C 1.880 0.365 -0.533; H 2.501 -0.528 -0.547; H 2.306 1.087 0.170; H 1.880 0.819 -1.527"}}, {"species": "H", "name": "hydrogen atom", "formula": "H", "smiles": "[H]", "spin": "doublet", "⟨S²⟩_in_ωB97M-V": 0.75}], "run_times": ["search over shapes, conformers and spins, with the learned potential OrbMol-v2, 2 runs (9 to 10 atoms): 19 to 27 s each on 4 vCPUs (AMD EPYC, Intel Xeon).", "PBE0-D3(BJ) relaxations and vibrations, in the DFT code, 3 runs (1 to 10 atoms): 4 to 87 s each on 4 vCPUs (AMD EPYC, Intel Xeon).", "single points in four functionals, with PBE0's charges and bond orders, in the DFT code, 3 runs (1 to 10 atoms): 7 to 61 s each on 4 vCPUs (AMD EPYC, Intel Xeon).", "CCSD(T) in a triple-zeta basis, and MP2 in a quadruple-zeta one, in the DFT code, 2 runs (9 to 10 atoms): 27 to 42 s each on 8 vCPUs (AMD EPYC).", "CCSD(T) in a triple-zeta basis, and MP2 in a quadruple-zeta one, in the DFT code (1 atoms): 2 s on 4 vCPUs (AMD EPYC).", "PBE0-D3(BJ) single points of the two unrelaxed fragments, in the DFT code (9 atoms): 7 s on 4 vCPUs (AMD EPYC)."]}